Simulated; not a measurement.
{"formula": "SrZnNi(PO4)2", "space_group": "P-1", "property": "electronic permittivity and Born charges", "method": {"name": "HSE06 perturbation theory, with the ions held, on the structure from r²SCAN+U (U = 2.4 eV on Ni), in its magnetic order", "program": "dft", "known_error": "In our tests of HSE06 on 15 magnetic insulators, beside four in which it gave no value or didn't finish, the electronic permittivity was typically 6% from the measured one, and no crystal's mean error was much over 10%, except in two compounds of Eu, whose values were 20 and 51% too high."}, "notes": ["The indices and the reflectance, at normal incidence, hold well below the gap and above the vibrations, and the polarisability is by Clausius and Mossotti's relation. A single permittivity is a mean over directions, and the single index and the reflectance follow from the mean electronic permittivity. The principal indices are listed lowest first, and the birefringence is their spread.", "Tensors have x along a and y in the plane of a and b, and a Born tensor is that of the atom at its site's listed position, with a row for each direction of the field. An element's sites are numbered in the structure's order.", "The structure's stability wasn't tested in HSE06.", "The remaining notes are on the crystal's structure and ground state.", "In our tests on oxides of divalent Mn or Ni, the gap in r²SCAN with a U was mostly too narrow, by up to 1.8 eV.", "r²SCAN+U can choose the wrong magnetic order, or give one to a crystal that really has none."], "values": {"electronic_permittivity": 2.91, "refractive_index": 1.71, "principal_refractive_indices": [1.684, 1.699, 1.733], "birefringence": 0.049, "reflectance_below_the_gap": 0.068, "electronic_polarisability_Å3_per_formula_unit": 14.2, "electronic_permittivity_tensor": [[2.99, 0.03, 0.04], [0.03, 2.86, -0.02], [0.04, -0.02, 2.88]], "born_charges_e": [{"site": "Sr", "mean": 2.65, "tensor": [[2.43, 0.13, -0.04], [0.13, 2.57, 0.13], [0.06, 0.04, 2.95]]}, {"site": "Zn", "mean": 2.24, "tensor": [[2.44, -0.08, 0.1], [-0.06, 2.29, 0.12], [-0.07, 0.07, 1.98]]}, {"site": "Ni", "mean": 2.09, "tensor": [[2.28, 0.08, 0.12], [0.15, 2.01, -0.29], [0.15, -0.06, 1.97]]}, {"site": "P1", "mean": 3.51, "tensor": [[3.65, -0.02, -0.13], [-0.13, 3.76, 0.16], [0.03, -0.2, 3.12]]}, {"site": "P2", "mean": 3.46, "tensor": [[3.87, 0.24, 0.14], [0.08, 3.01, -0.09], [0.08, -0.08, 3.5]]}, {"site": "O1", "mean": -1.69, "tensor": [[-1.67, 0.09, 0.14], [0.19, -1.46, -0.61], [0.19, -0.48, -1.95]]}, {"site": "O2", "mean": -1.76, "tensor": [[-2.27, -0.32, 0.44], [-0.28, -1.5, 0.41], [0.41, 0.35, -1.5]]}, {"site": "O3", "mean": -1.74, "tensor": [[-1.18, -0.13, 0.09], [-0.1, -2.65, 0.18], [0.05, 0.2, -1.39]]}, {"site": "O4", "mean": -1.77, "tensor": [[-2.62, -0.35, 0.05], [-0.38, -1.32, -0.19], [-0.01, -0.11, -1.36]]}, {"site": "O5", "mean": -1.7, "tensor": [[-1.43, -0.05, -0.21], [-0.04, -1.35, 0.43], [-0.18, 0.43, -2.32]]}, {"site": "O6", "mean": -1.78, "tensor": [[-1.77, 0.19, -0.47], [0.19, -1.64, 0.18], [-0.52, 0.32, -1.92]]}, {"site": "O7", "mean": -1.78, "tensor": [[-2.06, 0.28, -0.09], [0.37, -1.99, 0.01], [-0.05, -0.01, -1.29]]}, {"site": "O8", "mean": -1.73, "tensor": [[-1.66, -0.07, -0.15], [-0.12, -1.73, -0.45], [-0.13, -0.46, -1.79]]}]}, "structure": {"cell": {"a": 5.419, "b": 6.842, "c": 9.264, "alpha": 110.65, "beta": 101.73, "gamma": 97.95}, "sites": [["Sr", "2i", 0.2551, 0.2016, 0.4491], ["Zn", "2i", 0.4866, 0.3859, 0.144], ["Ni", "2i", 0.1381, 0.8534, 0.0607], ["P", "2i", 0.1003, 0.5758, 0.2636], ["P", "2i", 0.343, 0.0223, 0.8017], ["O", "2i", 0.122, 0.4096, 0.1017], ["O", "2i", 0.1211, 0.9523, 0.8686], ["O", "2i", 0.1591, 0.8005, 0.263], ["O", "2i", 0.1721, 0.4734, 0.7126], ["O", "2i", 0.2394, 0.9993, 0.6312], ["O", "2i", 0.3043, 0.5525, 0.3937], ["O", "2i", 0.451, 0.1171, 0.1936], ["O", "2i", 0.5015, 0.2526, 0.92]], "relaxed_in": "r²SCAN+U (U = 2.4 eV on Ni)", "starting_structure": "a calculated one from the Open Quantum Materials Database"}, "ground_state": {"method": "r²SCAN+U", "program": "dft", "energy_above_hull_meV_per_atom": 3, "magnetic_order": "antiferromagnetic"}, "run_times": {"this_property": ["HSE06 single point (52 atoms, 6 k-points, spin-polarised): 94 s on 16 vCPUs (AMD EPYC).", "HSE06 DFPT permittivity and Born charges with their ground state (52 atoms, 6 k-points, spin-polarised): 39 min on 32 vCPUs (AMD EPYC).", "Together these used 21 vCPU-hours."]}}